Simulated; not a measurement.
{"formula": "Ca2MgRuO6", "space_group": "C2/m", "property": "relaxed structure and formation energy", "method": {"name": "r²SCAN", "program": "dft", "known_error": "On oxides and halides in our tests, it missed measured formation enthalpies by 0.07 eV per atom and volumes by 1% on average. Its competing phases and elements may have used any of our builds. Put on one zero, their energies agreed within 0.13 meV per atom in nine of ten, but about one magnetic run in fifty ended in another state."}, "notes": ["A learned potential took the relaxation's first steps, and DFT finished it. No distortion of lower symmetry was looked for, except any that an order of spins or orbitals brings, so the crystal may be unstable against one.", "The hull is built from a list of measured and predicted phases of these elements, in the same method. Most of those were relaxed by a learned potential and then loosely by DFT, which in a few left the potential's cell as it was.", "In our tests the cohesive energies of 22 transition metals missed by 0.4 eV per atom on average, and a compound carries its elements' errors in proportion.", "The states at the Fermi level are averaged over about 0.1 eV.", "A label such as O1 counts that element's sites, in the structure's order.", "The formation energy is relative to fcc Ca, hcp Mg, hcp Ru and O₂ molecules.", "Without a U, r²SCAN can turn an insulating oxide or halide with moments into a metal.", "The calculation leaves out spin–orbit coupling, which is strong on Ru, and can change or remove the moments, and with them the order and any gap.", "r²SCAN can give a metal moments that are too large, or that the real one lacks, and can choose the wrong order."], "structure": {"cell": {"a": 9.355, "b": 5.443, "c": 5.477, "beta": 125.27}, "sites": [["Ca", "4i", 0.2494, 0, 0.7339], ["Mg", "2a", 0, 0, 0], ["Ru", "2d", 0, 0.5, 0.5], ["O", "4i", 0.2604, 0, 0.1675], ["O", "8j", 0.0511, 0.2552, 0.3108]], "relaxed_in": "r²SCAN", "before_relaxation": {"source": "a calculated one from the Alexandria database", "space_group": "C2/m", "cell": {"a": 9.47, "b": 5.52, "c": 5.532, "beta": 125.09}, "sites": [["Ca", "4i", 0.2494, 0, 0.7311], ["Mg", "2a", 0, 0, 0], ["Ru", "2d", 0, 0.5, 0.5], ["O", "4i", 0.2607, 0, 0.1635], ["O", "8j", 0.0536, 0.2547, 0.3126]]}}, "values": {"formation_energy_eV_per_atom": -2.355, "energy_above_hull_meV_per_atom": 19, "cohesive_energy_eV_per_atom": 5.28, "band_gap_eV": 0.0, "states_at_fermi_level_per_eV_per_atom": 0.42, "unenhanced_sommerfeld_coefficient_mJ_per_K2_per_mol_of_atoms": 0.99, "density_g_per_cm3": 4.4, "volume_Å3_per_atom": 11.38, "magnetic_order": "ferromagnetic", "kind_of_order_is_decided_in_this_method": true, "net_moment_μB_per_formula_unit": 2.0, "dimensions_of_bonding": 3, "is_polar": false, "nearest_neighbours_Å": {"Ru–O": 1.9, "Mg–O": 2.03, "Ca–O": 2.32}, "neighbours": {"Ca": "12 O (5 at 2.32 to 2.42 and 7 at 2.79 to 3.16 Å) [distorted CaO₁₂ cuboctahedron]", "Mg": "6 O (4 at 2.03 and 2 at 2.05 Å) [MgO₆ octahedron, angles 86 to 94°]", "Ru": "6 O (2 at 1.90 and 4 at 1.91 Å) [RuO₆ octahedron]", "O1": "1 Ru at 1.90 Å, 1 Mg at 2.05 Å and 3 Ca (1 at 2.32 and 2 at 2.79 Å)", "O2": "1 Ru at 1.91 Å, 1 Mg at 2.03 Å and 4 Ca (2 at 2.40 to 2.42 and 2 at 3.02 to 3.07 Å)"}, "shortest_distances_of_other_pairs_Å": {"Ca–Ru": 3.26, "Ca–Mg": 3.28, "Ca–Ca": 3.74, "Mg–Ru": 3.82}, "lowest_mixture_of_other_formulas": [{"formula": "Ca4Ru2O9", "space_group": "P2_1/c", "share_of_atoms": 0.75, "formation_energy_eV_per_atom": -2.36, "structure_is_by_analogy": true}, {"formula": "MgO", "space_group": "Fm-3m", "share_of_atoms": 0.2, "formation_energy_eV_per_atom": -2.973, "structure_is_from": "the Materials Project"}, {"formula": "O2", "space_group": "C2/m", "share_of_atoms": 0.05, "formation_energy_eV_per_atom": -0.028, "structure_is_from": "the Materials Project"}], "energy_above_that_mixture_meV_per_atom": 11}, "notes_on_the_results": {"notes": ["Through its 12 O, Ca shares faces with 6 Ca, 4 Mg and 4 Ru, and corners with 12 Ca. Through its 6 O, Mg shares faces with 8 Ca, and corners with 6 Ru. Through its 6 O, Ru shares faces with 8 Ca, and corners with 6 Mg.", "The crystal lies 19 meV per atom above another structure of this formula, one from Alexandria in space group P2_1/c. That structure has a formation energy of −2.374 eV per atom and 11.3 Å³ per atom, and is listed with 20 atoms in its primitive cell. On its own mesh of k-points, that structure's gap is zero in r²SCAN (a full calculation may find another magnetic order, and a gap that differs by about 1 eV)."]}, "run_times": {"relaxation_and_ground_state": ["The learned potential PET-MAD, first guess at the structure, which DFT may not use (10 atoms): 17 s on 4 vCPUs (AMD EPYC).", "r²SCAN single point, 4 runs (10 atoms): from 10 s (72 k-points, spin-polarised) to 18 s (240 k-points, spin-polarised, light settings) on 4 vCPUs (AMD EPYC), summing to 52 s.", "r²SCAN single point, 10 runs (spin-polarised): from 8 s (20 atoms, 108 k-points, light settings) to 71 s (40 atoms, 243 k-points) on 16 vCPUs (AMD EPYC), summing to 3.5 min.", "r²SCAN relaxation, 3 runs (spin-polarised, 5 steps): from 14 s (10 atoms, 7×7×7 k-mesh) to 43 s (20 atoms, 486 k-points) on 16 vCPUs (AMD EPYC), summing to 98 s.", "r²SCAN single point with band energies, 2 runs (10 atoms, 972 k-points, spin-polarised): 25 s (bands at 12 k-points) and 29 s (bands at 476 k-points) on 16 vCPUs (AMD EPYC).", "Together these used 1.7 vCPU-hours."]}}